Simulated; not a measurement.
{"title": "H* → H(g), at a surface Ga atom on GaAs(110)", "sort": "desorption of a radical", "process": "epitaxy on GaAs from the vapour, or its doping, pretreatment or contamination", "equation": "H* → H(g)", "surface": "GaAs(110): unreconstructed, and the face of cleavage rather than the usual one of growth. It is clean but for the reacting site. The site is two bonded surface atoms (Ga and As), of which the first bears H and the second nothing. The step takes place at the first of those two atoms. In the equation, * marks a group on the surface.", "series": [{"series": "desorption of a radical, as the face changes (reaction: H* → H(g); crystal: GaAs; cover of the other sites: none; other atom's group: nothing)", "what_changes": "the face", "here": "(110), at a surface Ga atom"}, {"series": "desorption of a radical, as the reaction changes (crystal: GaAs; face: (110); cover of the other sites: none; other atom's group: nothing; at a surface Ga atom)", "what_changes": "the reaction", "here": "H* → H(g)"}, {"series": "desorption of a radical, as the crystal changes (reaction: H* → H(g); face: (110); cover of the other sites: none; other atom's group: nothing)", "what_changes": "the crystal", "here": "GaAs, at a surface Ga atom"}], "method": {"slab": "The slab has 5 atomic layers, and was built at the bulk's r²SCAN+rVV10 lattice constants. Its lowest layer is held, as is the underside's ending of H. The top's reconstruction and cover were chosen, and weren't tested against others. For this record DFT relaxed all but the 24 held atoms of the slab's 73 (Ga₃₀As₃₀H₁₃), in a periodic cell of 11.98 by 11.30 Å at 90° (1.35 nm²) that is 22.5 Å high.", "dft": "Plane-wave PAW DFT in our DFT code, with a cutoff of 510 eV (around which the plane waves fade out), a 2×2 mesh of k-points shifted from Γ by 0.5 and 0.5 of a step, Gaussian smearing of 0.02 eV and a dipole correction. Each gas is one molecule in a box, at the same cutoff. Structures were converged on r²SCAN+rVV10's own forces, to 0.03 eV/Å unless a doubt says otherwise, by our optimiser, in which a learned potential only chooses the next point. Each energy is then a single point with a search for lower electronic states, magnetic ones included. The values in HSE06-D3(BJ), rev-vdW-DF2, RPBE and ωB97M-V are such single points on r²SCAN+rVV10's structures, and not those methods' own minima or saddles. RPBE has no dispersion term, so can put a state that dispersion binds, as it does a large adsorbed molecule, far too high.", "search": "Where a state's sites or forms were searched, that was done with the potential PET-MAD (PET-MAD-S 1.6, learned from r²SCAN without spin), with D3(BJ) added. DFT relaxed the lowest few, and its lowest is given, passing over any that were seen to have split or swapped atoms. A lower form may exist.", "warnings": "The optimiser's points go through the program's interface for dynamics, which can warn of a trajectory's energy whenever the search jumps to an unrelated structure. A real change of electronic state at a given structure shows against its single point, and is then listed as a doubt."}, "known_errors": ["Too few measurements were found to check this sort of step. Against the measured barrier to methyl's desorption from GaAs(001), whose face and coverage needn't be ours, r²SCAN+rVV10 was 0.37 eV too low (19% of its size). On the same structures the error was 0.26 eV (13%) in HSE06-D3(BJ), 0.36 eV (18%) in rev-vdW-DF2, 0.74 eV (38%) in RPBE.", "On our structures, mostly of non-metals, VASP's single points repeated 133 of r²SCAN+rVV10's barriers to 0.008 eV on average (1% of their mean size), and 159 reaction energies to 0.012 eV (1%). A finer k-mesh moved such values by under 0.01 eV on average (under 1%), and by 0.17 eV at most.", "Energies are electronic ones, extrapolated to no smearing, with no zero-point, thermal or entropy terms and no spin–orbit coupling. They hold for this slab and coverage, and the slab's size wasn't varied for this case."], "values": [{"quantity": "desorption energy", "definition": "The energy that it takes to break the Ga–H bond and carry the radical to the gas, with the surface relaxed before and after. No path between the two was calculated.", "eV": {"r²SCAN+rVV10": 1.65, "HSE06-D3(BJ)": 1.51, "rev-vdW-DF2": 1.67, "RPBE": 1.43}, "agreement": "The slab's 3 methods with dispersion agree on the sign, and span 0.16 eV, or 10% of r²SCAN+rVV10's value. RPBE, without dispersion, has the same sign as r²SCAN+rVV10."}], "states": {"about": "All of these are r²SCAN+rVV10's, unless a key names another method. An atom's number is its place in the cell, and a bonded neighbour is any atom within about 1.3 times the sum of the covalent radii, which at a saddle can be a mere contact. Atoms' moments are Hirshfeld's. A slab's gap and edges are those of the whole thin slab at its k-points, surface states and underside included, so they aren't the material's own. Those points omit Γ, so they can overstate even the slab's gap, and serve only to compare states. The dipole is the whole cell's, and is positive where its positive end is on top.", "each": [{"state": "the surface before", "formula": "Ga₃₀As₃₀H₁₃", "forms_relaxed_by_dft": 2, "bonded_neighbours_Å": {"Ga5": "H73 1.55, As2 2.44, As17 2.47, As3 2.53", "H73": "Ga5 1.55"}, "bader_charges_e": {"Ga5": 0.85, "H73": -0.35}, "moments_muB": {"cell": 1.0, "As3": 0.6}, "gap_eV": {"r²SCAN+rVV10": 0.58, "HSE06-D3(BJ)": 0.97}, "band_edges_from_the_vacuum_eV": {"r²SCAN+rVV10": {"highest_filled": -5.5, "lowest_empty": -4.93}, "HSE06-D3(BJ)": {"highest_filled": -5.67, "lowest_empty": -4.7}}, "dipole_e_Å": -0.16, "positions_Å": "As2 3.98 1.14 15.52; As3 7.91 1.47 15.13; Ga5 5.77 2.79 15.37; As17 5.99 4.11 13.29; H73 5.93 3.71 16.60"}, {"state": "the surface after", "formula": "Ga₃₀As₃₀H₁₂", "forms_relaxed_by_dft": 2, "bonded_neighbours_Å": {"Ga5": "As17 2.41, As2 2.42, As3 2.42"}, "bader_charges_e": {"Ga5": 0.68}, "gap_eV": {"r²SCAN+rVV10": 1.73, "HSE06-D3(BJ)": 2.11}, "band_edges_from_the_vacuum_eV": {"r²SCAN+rVV10": {"highest_filled": -5.48, "lowest_empty": -3.75}, "HSE06-D3(BJ)": {"highest_filled": -5.66, "lowest_empty": -3.54}}, "dipole_e_Å": -0.12, "positions_Å": "As2 3.99 1.15 15.49; As3 7.98 1.15 15.49; Ga5 5.98 2.34 14.82; As17 5.99 4.17 13.25"}, {"state": "H in the gas", "formula": "H", "bonded_neighbours_Å": {"H1": "none"}, "bader_charges_e": {"H1": 0.0}, "moments_muB": {"molecule": 1.0, "H1": 1.0}}]}, "run_times": ["relaxations with the learned potential PET-MAD and D3(BJ), 2 runs (72 to 73 atoms): 24 to 32 s each on 8 vCPUs (AMD EPYC, Intel Xeon).", "r²SCAN+rVV10 relaxation in our DFT code, with the learned potential PET-MAD choosing the steps, 4 runs (72 to 73 atoms): 41 to 1,461 s each on 16 vCPUs (AMD EPYC 9755, AMD EPYC 9R45, Intel Xeon, Intel Xeon 6975P-C).", "r²SCAN+rVV10 single point in our DFT code, with a search for lower electronic states, 4 runs (72 to 73 atoms): 98 to 282 s each on 16 vCPUs (AMD EPYC, Intel Xeon).", "rev-vdW-DF2 single point in our DFT code, with a search for lower electronic states, 2 runs (72 to 73 atoms): 85 to 96 s each on 16 vCPUs (AMD EPYC).", "RPBE single point in our DFT code, with a search for lower electronic states, 2 runs (72 to 73 atoms): 79 to 280 s each on 16 vCPUs (Intel Xeon).", "HSE06-D3(BJ) single point in our DFT code, with a search for lower electronic states (73 atoms): 1,282 s on 32 vCPUs (Intel Xeon).", "HSE06-D3(BJ) single point in our DFT code, with a search for lower electronic states (72 atoms): 783 s on 16 vCPUs (Intel Xeon).", "ωB97M-V single point in our DFT code, with a search for lower electronic states (72 atoms): 2,686 s on 16 vCPUs (AMD EPYC).", "r²SCAN+rVV10 relaxation of a molecule in our DFT code, with the learned potential PET-MAD choosing the steps (1 atoms): 35 s on 8 vCPUs (AMD EPYC).", "r²SCAN+rVV10 single point of a molecule in our DFT code, with a search for lower electronic states (1 atoms): 34 s on 8 vCPUs (AMD EPYC).", "rev-vdW-DF2 single point of a molecule in our DFT code, with a search for lower electronic states (1 atoms): 10 s on 8 vCPUs (AMD EPYC).", "RPBE single point of a molecule in our DFT code, with a search for lower electronic states (1 atoms): 7 s on 8 vCPUs (AMD EPYC).", "HSE06-D3(BJ) single point of a molecule in our DFT code, with a search for lower electronic states (1 atoms): 8 s on 8 vCPUs (AMD EPYC).", "ωB97M-V single point of a molecule in our DFT code, with a search for lower electronic states (1 atoms): 18 s on 8 vCPUs (AMD EPYC)."]}